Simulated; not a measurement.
{"formula": "Zr2Al3", "space_group": "Fdd2", "property": "pair of antisites", "of": {"defect": "Al and Zr on each other's sites", "charge": 0}, "method": {"name": "r²SCAN supercell, relaxed in a fixed cell", "program": "dft", "known_error": "It wasn't checked against measurement; in our tests larger cells changed it by up to 0.52 eV, and may change it by more where the two atoms aren't neighbours or leave their sites."}, "notes": ["Two nearby atoms of unlike elements, from among Al and Zr, were exchanged in a supercell of 60 atoms that repeats every 9.6 Å, and all atoms were relaxed in the fixed cell.", "An element's sites are numbered in the order in which the structure lists them."], "structure": {"cell": {"a": 9.59, "b": 13.942, "c": 5.569}, "sites": [["Zr", "16b", 0.0688, 0.1973, 0], ["Al", "8a", 0, 0, 0.1404], ["Al", "16b", 0.069, 0.1156, 0.5076]], "relaxed_in": "r²SCAN", "starting_structure": "a calculated one from the Materials Project"}, "values": {"energy_to_exchange_two_nearby_atoms_eV": 2.78}, "ground_state": {"method": "r²SCAN", "program": "dft", "energy_above_hull_meV_per_atom": 8, "magnetic_order": "none"}, "notes_on_the_results": {"notes": ["The cheapest pair is Al1–Zr (2.88 Å), whose exchange takes 2.78 eV.", "The mean distance to the atoms that were nearest to each site goes from 2.78 to 2.92 Å with Zr on Al1's site (3 Zr and 5 Al, which end at 2.76 to 3.00 Å) and from 2.97 to 2.92 Å with Al on Zr's site (1 Zr and 8 Al, which end at 2.72 to 3.27 Å). Those atoms are each site's nearest before the swap, and needn't be so afterwards. The distances that shorten by 0.4 Å or more, to under 3.6 Å, are 1 Al–Zr from 3.43 to 2.91 Å, 1 Al–Zr from 3.93 to 3.33 Å and 1 Al–Zr from 3.93 to 3.48 Å.", "A learned potential (PET-OMat) gave DFT its first guesses, and found no other low minimum by pushing the atoms around this pair, leaving aside any in which it goes back. Also relaxed: Al2–Zr (2.89 Å), 0.10 eV higher; Al2–Zr (2.91 Å), 0.14 eV higher; Al1–Zr (2.94 Å), 0.27 eV higher; Al2–Zr (2.92 Å), 0.38 eV higher; Al1–Zr (3.20 Å), 0.49 eV higher; Al2–Zr (2.97 Å), 0.58 eV higher; Al2–Zr (3.05 Å), 0.73 eV higher. Part of that comparison is only on the relaxation's coarser k-points."]}, "run_times": {"this_property": ["The learned potential PET-OMat, relaxations of a supercell with an antisite pair (60 atoms, 8 defect positions): 48 s on 16 vCPUs (AMD EPYC).", "r²SCAN relaxation in a fixed cell, 9 runs (60 atoms, 3×3×3 k-mesh): from 53 s (5 steps) to 83 s (6 steps) on 16 vCPUs (AMD EPYC), summing to 11 min.", "r²SCAN single point, 20 runs: from 12 s (10 atoms, 864 k-points) to 3.5 min (60 atoms, 3×3×3 k-mesh, spin-polarised) on 16 vCPUs (AMD EPYC), summing to 42 min.", "r²SCAN single point (10 atoms, 162 k-points): 13 s on 4 vCPUs (AMD EPYC).", "Together these used 14 vCPU-hours.", "Its runs, timed or not, include those on the perfect crystal."]}}